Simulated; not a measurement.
{"formula": "Hf2TiPd4Sb4", "space_group": "I-42m", "property": "electric field gradients and quadrupole couplings", "method": {"name": "r²SCAN", "program": "dft", "known_error": "In our tests on 74 crystals, 83 quadrupole couplings of various elements lay typically 10% from the measured ones, and within 25% four times in five, though small ones can be far off."}, "notes": ["The gradients are for atoms at rest. Vzz is the tensor's principal value of largest size. A coupling is the size of eQVzz/h, for the isotope's tabulated quadrupole moment Q (Stone, IAEA, INDC(NDS)-0833, 2021). A site's number counts its element's sites in the structure's order.", "Spin–orbit coupling is left out, which can move the gradients at and beside Hf and Sb. In our tests it moved some heavy elements' by next to nothing, and Bi's in Bi₂Se₃ by over half."], "caution": "The crystal's structure or ground state is in some doubt; see the notes after the results.", "structure": {"cell": {"a": 6.278, "c": 12.354}, "sites": [["Hf", "4d", 0, 0.5, 0.25], ["Ti", "2a", 0, 0, 0], ["Pd", "8i", 0.2343, 0.2343, 0.1268], ["Sb", "4c", 0, 0.5, 0], ["Sb", "4e", 0, 0, 0.2635]], "relaxed_in": "r²SCAN", "starting_structure": "a calculated one from the Open Quantum Materials Database"}, "values": {"sites": {"Hf": {"Vzz_1e21_V_per_m2": -3.14, "asymmetry": 0.0, "isotope": "177Hf", "quadrupole_coupling_size_MHz": 256, "highest_NQR_line_MHz": 54.8}, "Ti": {"Vzz_1e21_V_per_m2": -0.86, "asymmetry": 0.0, "isotope": "49Ti", "quadrupole_coupling_size_MHz": 5.15, "highest_NQR_line_MHz": 1.1}, "Pd": {"Vzz_1e21_V_per_m2": null}, "Sb1": {"Vzz_1e21_V_per_m2": -4.32, "asymmetry": 0.25, "Vzz_axis": "along c", "isotope": "121Sb", "quadrupole_coupling_size_MHz": 56.7, "highest_NQR_line_MHz": 16.8}, "Sb2": {"Vzz_1e21_V_per_m2": -6.78, "asymmetry": 0.45, "Vzz_axis": "at right angles to c", "isotope": "121Sb", "quadrupole_coupling_size_MHz": 89.1, "highest_NQR_line_MHz": 25.8}}}, "ground_state": {"method": "r²SCAN", "program": "dft", "energy_above_hull_meV_per_atom": 4, "magnetic_order": "none"}, "notes_on_the_results": {"notes": ["In 10²¹ V/m², Vzz comes out as +3.49 (asymmetry 0.46) at Pd. That isn't given as a value, since it's what is left of large parts that cancel, on which our codes have disagreed.", "By Löwdin's projections, Sb1's p orbital along the axis of Vzz holds 1.28 electrons, and the two across it 1.26 each on average; Sb2's p orbital along the axis of Vzz holds 1.27 electrons, and the two across it 1.21 each on average. These counts move charge from anions to cations, so they compare only between sites with like neighbours, and to about 0.03 electron. In our tests an imbalance of under 0.2 electron followed the gradient poorly.", "The remaining notes are on the crystal's structure and ground state.", "Without spin–orbit coupling, a narrow gap in r²SCAN of a compound of Sb, Te, Hg or Tl can be too wide as well as too narrow."]}, "run_times": {"this_property": ["r²SCAN single point with electric field gradients (11 atoms, 147 k-points): 24 s on 4 vCPUs (AMD EPYC).", "r²SCAN single point (11 atoms, 147 k-points): 29 s on 4 vCPUs (AMD EPYC).", "Together these used 3.5 vCPU-minutes."]}}